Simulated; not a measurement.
{"series": "exchange with a surface group, as the face changes (reaction: SnH₄(g) + H* → SnH₃* + H₂(g); crystal: Si; cover of the other sites: H)", "what_changes": "the face", "about": "These values are gathered from the members' own records, and the series may have further members that aren't given here. A pair of members is compared in the methods that have both. The methods disagree on it if two put it in opposite orders, each by more than any stated margin, and it's otherwise too close to tell if one is within that margin. Signs are counted likewise. A percentage is null where the mean size is within the margin. Agreement between methods doesn't show that they're right.", "quantities": [{"quantity": "the barrier from the lowest earlier minimum on the surface to the saddle, in eV", "methods_and_checks": ["Plane-wave PAW DFT on slabs in the DFT code, with no zero-point terms. A learned potential proposed the structures, r²SCAN+rVV10 converged them, and any other method is a single point on those. This sort of step hasn't been checked against measurements. Where 17 of our saddles' energies from the gas were set against experiments, mostly for small molecules on silicon and metals, r²SCAN+rVV10 was off by 0.38 eV on average (70% of their mean size), and too low in 16. On the same structures the error was 0.30 eV (55%) in rev-vdW-DF2, 0.28 eV (51%) in RPBE. RPBE has no dispersion term, so can put a state that dispersion binds, as it does a large adsorbed molecule, far too high. The methods' agreement is therefore also counted without it. A value “on a cluster” is a hybrid's on the slab, corrected to the named method on a cluster that is cut from it, and so isn't independent of that hybrid's."], "members": [{"member": "(001)-2×1 with rebonded SB steps, at a surface Si atom that is rebonded to a step", "note": "Its own record lists a doubt.", "r²SCAN+rVV10": 2.25, "CCSD(T) on a cluster": 2.53, "HSE06-D3(BJ)": 2.21, "rev-vdW-DF2": 2.05, "RPBE": 2.1, "ωB97M-V on a cluster": 2.55}, {"member": "(001)-2×1 with unrebonded SB steps, at a surface Si atom at a step's edge", "r²SCAN+rVV10": 2.0, "CCSD(T) on a cluster": 2.12, "HSE06-D3(BJ)": 2.09, "rev-vdW-DF2": 1.84, "RPBE": 1.89, "ωB97M-V": 2.25}, {"member": "(001)-2×1, at a surface Si atom", "r²SCAN+rVV10": 2.04, "CCSD(T) on a cluster": 2.18, "HSE06-D3(BJ)": 2.12, "rev-vdW-DF2": 1.88, "RPBE": 1.88, "ωB97M-V": 2.3}, {"member": "(110), at a surface Si atom", "r²SCAN+rVV10": 1.99, "CCSD(T) on a cluster": 2.1, "HSE06-D3(BJ)": 2.08, "rev-vdW-DF2": 1.84, "RPBE": 1.91, "ωB97M-V": 2.22}], "agreement": {"margin": 0.03, "all methods but CCSD(T) on a cluster and RPBE and ωB97M-V on a cluster": {"on_each_member's_sign": {"agree": 4, "disagree": 0}, "on_each_pair's_order": {"agree": 4, "disagree": 0, "too_close_to_tell": 2}}, "all methods": {"on_each_member's_sign": {"agree": 4, "disagree": 0}, "on_each_pair's_order": {"agree": 3, "disagree": 0, "too_close_to_tell": 3}}, "HSE06-D3(BJ) against r²SCAN+rVV10": {"on_each_member's_sign": {"agree": 4, "disagree": 0}, "on_each_pair's_order": {"agree": 4, "disagree": 0, "too_close_to_tell": 2}, "mean_difference": 0.055, "mean_absolute_difference_as_percent_of_the_mean_size": 3.6, "mean_absolute_difference_in_changes_between_members_as_percent_of_their_mean_size": 48.8}, "rev-vdW-DF2 against r²SCAN+rVV10": {"on_each_member's_sign": {"agree": 4, "disagree": 0}, "on_each_pair's_order": {"agree": 5, "disagree": 0, "too_close_to_tell": 1}, "mean_difference": -0.168, "mean_absolute_difference_as_percent_of_the_mean_size": 8.1, "mean_absolute_difference_in_changes_between_members_as_percent_of_their_mean_size": 18.3}, "ωB97M-V against r²SCAN+rVV10": {"on_each_member's_sign": {"agree": 3, "disagree": 0}, "on_each_pair's_order": {"agree": 2, "disagree": 0, "too_close_to_tell": 1}, "mean_difference": 0.247, "mean_absolute_difference_as_percent_of_the_mean_size": 12.3, "mean_absolute_difference_in_changes_between_members_as_percent_of_their_mean_size": 60.0}, "CCSD(T) on a cluster against r²SCAN+rVV10": {"on_each_member's_sign": {"agree": 4, "disagree": 0}, "on_each_pair's_order": {"agree": 5, "disagree": 0, "too_close_to_tell": 1}, "mean_difference": 0.163, "mean_absolute_difference_as_percent_of_the_mean_size": 7.9, "mean_absolute_difference_in_changes_between_members_as_percent_of_their_mean_size": 64.6}, "RPBE against r²SCAN+rVV10": {"on_each_member's_sign": {"agree": 4, "disagree": 0}, "on_each_pair's_order": {"agree": 3, "disagree": 0, "too_close_to_tell": 3}, "mean_difference": -0.125, "mean_absolute_difference_as_percent_of_the_mean_size": 6.0, "mean_absolute_difference_in_changes_between_members_as_percent_of_their_mean_size": 34.1}}}, {"quantity": "the largest rise on the whole way from the reactants to the products, any desorption included, in eV", "methods_and_checks": ["Plane-wave PAW DFT on slabs in the DFT code, with no zero-point terms. A learned potential proposed the structures, r²SCAN+rVV10 converged them, and any other method is a single point on those. This sort of step hasn't been checked against measurements. Where 17 of our saddles' energies from the gas were set against experiments, mostly for small molecules on silicon and metals, r²SCAN+rVV10 was off by 0.38 eV on average (70% of their mean size), and too low in 16. On the same structures the error was 0.30 eV (55%) in rev-vdW-DF2, 0.28 eV (51%) in RPBE. RPBE has no dispersion term, so can put a state that dispersion binds, as it does a large adsorbed molecule, far too high. The methods' agreement is therefore also counted without it. A value “on a cluster” is a hybrid's on the slab, corrected to the named method on a cluster that is cut from it, and so isn't independent of that hybrid's."], "members": [{"member": "(001)-2×1 with rebonded SB steps, at a surface Si atom that is rebonded to a step", "note": "Its own record lists a doubt.", "r²SCAN+rVV10": 2.25, "CCSD(T) on a cluster": 2.53, "HSE06-D3(BJ)": 2.21, "rev-vdW-DF2": 2.05, "RPBE": 2.25, "ωB97M-V on a cluster": 2.55}, {"member": "(001)-2×1 with unrebonded SB steps, at a surface Si atom at a step's edge", "r²SCAN+rVV10": 2.0, "CCSD(T) on a cluster": 2.12, "HSE06-D3(BJ)": 2.09, "rev-vdW-DF2": 1.84, "RPBE": 2.07, "ωB97M-V": 2.25}, {"member": "(001)-2×1, at a surface Si atom", "r²SCAN+rVV10": 2.04, "CCSD(T) on a cluster": 2.18, "HSE06-D3(BJ)": 2.12, "rev-vdW-DF2": 1.88, "RPBE": 2.1, "ωB97M-V": 2.3}, {"member": "(110), at a surface Si atom", "r²SCAN+rVV10": 1.99, "CCSD(T) on a cluster": 2.1, "HSE06-D3(BJ)": 2.08, "rev-vdW-DF2": 1.84, "RPBE": 2.0, "ωB97M-V": 2.22}], "agreement": {"margin": 0.03, "all methods but CCSD(T) on a cluster and RPBE and ωB97M-V on a cluster": {"on_each_member's_sign": {"agree": 4, "disagree": 0}, "on_each_pair's_order": {"agree": 4, "disagree": 0, "too_close_to_tell": 2}}, "all methods": {"on_each_member's_sign": {"agree": 4, "disagree": 0}, "on_each_pair's_order": {"agree": 4, "disagree": 0, "too_close_to_tell": 2}}, "HSE06-D3(BJ) against r²SCAN+rVV10": {"on_each_member's_sign": {"agree": 4, "disagree": 0}, "on_each_pair's_order": {"agree": 4, "disagree": 0, "too_close_to_tell": 2}, "mean_difference": 0.055, "mean_absolute_difference_as_percent_of_the_mean_size": 3.6, "mean_absolute_difference_in_changes_between_members_as_percent_of_their_mean_size": 48.8}, "rev-vdW-DF2 against r²SCAN+rVV10": {"on_each_member's_sign": {"agree": 4, "disagree": 0}, "on_each_pair's_order": {"agree": 5, "disagree": 0, "too_close_to_tell": 1}, "mean_difference": -0.168, "mean_absolute_difference_as_percent_of_the_mean_size": 8.1, "mean_absolute_difference_in_changes_between_members_as_percent_of_their_mean_size": 18.3}, "ωB97M-V against r²SCAN+rVV10": {"on_each_member's_sign": {"agree": 3, "disagree": 0}, "on_each_pair's_order": {"agree": 2, "disagree": 0, "too_close_to_tell": 1}, "mean_difference": 0.247, "mean_absolute_difference_as_percent_of_the_mean_size": 12.3, "mean_absolute_difference_in_changes_between_members_as_percent_of_their_mean_size": 60.0}, "CCSD(T) on a cluster against r²SCAN+rVV10": {"on_each_member's_sign": {"agree": 4, "disagree": 0}, "on_each_pair's_order": {"agree": 5, "disagree": 0, "too_close_to_tell": 1}, "mean_difference": 0.163, "mean_absolute_difference_as_percent_of_the_mean_size": 7.9, "mean_absolute_difference_in_changes_between_members_as_percent_of_their_mean_size": 64.6}, "RPBE against r²SCAN+rVV10": {"on_each_member's_sign": {"agree": 4, "disagree": 0}, "on_each_pair's_order": {"agree": 4, "disagree": 0, "too_close_to_tell": 2}, "mean_difference": 0.035, "mean_absolute_difference_as_percent_of_the_mean_size": 1.7, "mean_absolute_difference_in_changes_between_members_as_percent_of_their_mean_size": 31.7}}}, {"quantity": "the saddle's energy from the gas, in eV", "methods_and_checks": ["Plane-wave PAW DFT on slabs in the DFT code, with no zero-point terms. A learned potential proposed the structures, r²SCAN+rVV10 converged them, and any other method is a single point on those. This sort of step hasn't been checked against measurements. Where 17 of our saddles' energies from the gas were set against experiments, mostly for small molecules on silicon and metals, r²SCAN+rVV10 was off by 0.38 eV on average (70% of their mean size), and too low in 16. On the same structures the error was 0.30 eV (55%) in rev-vdW-DF2, 0.28 eV (51%) in RPBE. RPBE has no dispersion term, so can put a state that dispersion binds, as it does a large adsorbed molecule, far too high. The methods' agreement is therefore also counted without it. A value “on a cluster” is a hybrid's on the slab, corrected to the named method on a cluster that is cut from it, and so isn't independent of that hybrid's."], "members": [{"member": "(001)-2×1 with rebonded SB steps, at a surface Si atom that is rebonded to a step", "note": "Its own record lists a doubt.", "r²SCAN+rVV10": 2.0, "CCSD(T) on a cluster": 2.2, "HSE06-D3(BJ)": 1.84, "rev-vdW-DF2": 1.81, "RPBE": 2.25, "ωB97M-V on a cluster": 2.2}, {"member": "(001)-2×1 with unrebonded SB steps, at a surface Si atom at a step's edge", "r²SCAN+rVV10": 1.78, "CCSD(T) on a cluster": 1.82, "HSE06-D3(BJ)": 1.74, "rev-vdW-DF2": 1.62, "RPBE": 2.07, "ωB97M-V": 1.94}, {"member": "(001)-2×1, at a surface Si atom", "r²SCAN+rVV10": 1.81, "CCSD(T) on a cluster": 1.87, "HSE06-D3(BJ)": 1.75, "rev-vdW-DF2": 1.66, "RPBE": 2.1, "ωB97M-V": 1.98}, {"member": "(110), at a surface Si atom", "r²SCAN+rVV10": 1.81, "CCSD(T) on a cluster": 1.88, "HSE06-D3(BJ)": 1.82, "rev-vdW-DF2": 1.66, "RPBE": 2.0, "ωB97M-V": 1.99}], "agreement": {"margin": 0.03, "all methods but CCSD(T) on a cluster and RPBE and ωB97M-V on a cluster": {"on_each_member's_sign": {"agree": 4, "disagree": 0}, "on_each_pair's_order": {"agree": 2, "disagree": 0, "too_close_to_tell": 4}}, "all methods": {"on_each_member's_sign": {"agree": 4, "disagree": 0}, "on_each_pair's_order": {"agree": 2, "disagree": 2, "too_close_to_tell": 2}}, "HSE06-D3(BJ) against r²SCAN+rVV10": {"on_each_member's_sign": {"agree": 4, "disagree": 0}, "on_each_pair's_order": {"agree": 2, "disagree": 0, "too_close_to_tell": 4}, "mean_difference": -0.0625, "mean_absolute_difference_as_percent_of_the_mean_size": 3.6, "mean_absolute_difference_in_changes_between_members_as_percent_of_their_mean_size": 80.3}, "rev-vdW-DF2 against r²SCAN+rVV10": {"on_each_member's_sign": {"agree": 4, "disagree": 0}, "on_each_pair's_order": {"agree": 3, "disagree": 0, "too_close_to_tell": 3}, "mean_difference": -0.163, "mean_absolute_difference_as_percent_of_the_mean_size": 8.8, "mean_absolute_difference_in_changes_between_members_as_percent_of_their_mean_size": 19.7}, "ωB97M-V against r²SCAN+rVV10": {"on_each_member's_sign": {"agree": 3, "disagree": 0}, "on_each_pair's_order": {"agree": 0, "disagree": 0, "too_close_to_tell": 3}, "mean_difference": 0.17, "mean_absolute_difference_as_percent_of_the_mean_size": 9.4, "mean_absolute_difference_in_changes_between_members_as_percent_of_their_mean_size": null}, "CCSD(T) on a cluster against r²SCAN+rVV10": {"on_each_member's_sign": {"agree": 4, "disagree": 0}, "on_each_pair's_order": {"agree": 3, "disagree": 0, "too_close_to_tell": 3}, "mean_difference": 0.0925, "mean_absolute_difference_as_percent_of_the_mean_size": 5.0, "mean_absolute_difference_in_changes_between_members_as_percent_of_their_mean_size": 74.2}, "RPBE against r²SCAN+rVV10": {"on_each_member's_sign": {"agree": 4, "disagree": 0}, "on_each_pair's_order": {"agree": 3, "disagree": 0, "too_close_to_tell": 3}, "mean_difference": 0.255, "mean_absolute_difference_as_percent_of_the_mean_size": 13.8, "mean_absolute_difference_in_changes_between_members_as_percent_of_their_mean_size": 51.5}}}, {"quantity": "the adsorption energy, in eV", "methods_and_checks": ["Plane-wave PAW DFT on slabs in the DFT code, with no zero-point terms. A learned potential proposed the structures, r²SCAN+rVV10 converged them, and any other method is a single point on those. This sort of step hasn't been checked against measurements. Where 17 of our saddles' energies from the gas were set against experiments, mostly for small molecules on silicon and metals, r²SCAN+rVV10 was off by 0.38 eV on average (70% of their mean size), and too low in 16. On the same structures the error was 0.30 eV (55%) in rev-vdW-DF2, 0.28 eV (51%) in RPBE. RPBE has no dispersion term, so can put a state that dispersion binds, as it does a large adsorbed molecule, far too high. The methods' agreement is therefore also counted without it. A value “on a cluster” is a hybrid's on the slab, corrected to the named method on a cluster that is cut from it, and so isn't independent of that hybrid's."], "members": [{"member": "(001)-2×1 with rebonded SB steps, at a surface Si atom that is rebonded to a step", "note": "Its own record lists a doubt.", "r²SCAN+rVV10": -0.25, "CCSD(T) on a cluster": -0.33, "HSE06-D3(BJ)": -0.37, "rev-vdW-DF2": -0.25, "RPBE": 0.14, "ωB97M-V on a cluster": -0.35}, {"member": "(001)-2×1 with unrebonded SB steps, at a surface Si atom at a step's edge", "r²SCAN+rVV10": -0.22, "CCSD(T) on a cluster": -0.31, "HSE06-D3(BJ)": -0.35, "rev-vdW-DF2": -0.22, "RPBE": 0.18, "ωB97M-V": -0.31}, {"member": "(001)-2×1, at a surface Si atom", "r²SCAN+rVV10": -0.22, "CCSD(T) on a cluster": -0.32, "HSE06-D3(BJ)": -0.37, "rev-vdW-DF2": -0.22, "RPBE": 0.22, "ωB97M-V": -0.32}, {"member": "(110), at a surface Si atom", "r²SCAN+rVV10": -0.17, "CCSD(T) on a cluster": -0.22, "HSE06-D3(BJ)": -0.26, "rev-vdW-DF2": -0.18, "RPBE": 0.1, "ωB97M-V": -0.23}], "agreement": {"margin": 0.03, "all methods but CCSD(T) on a cluster and RPBE and ωB97M-V on a cluster": {"on_each_member's_sign": {"agree": 4, "disagree": 0}, "on_each_pair's_order": {"agree": 3, "disagree": 0, "too_close_to_tell": 3}}, "all methods": {"on_each_member's_sign": {"agree": 0, "disagree": 4}, "on_each_pair's_order": {"agree": 0, "disagree": 3, "too_close_to_tell": 3}}, "HSE06-D3(BJ) against r²SCAN+rVV10": {"on_each_member's_sign": {"agree": 4, "disagree": 0}, "on_each_pair's_order": {"agree": 3, "disagree": 0, "too_close_to_tell": 3}, "mean_difference": -0.122, "mean_absolute_difference_as_percent_of_the_mean_size": 57.0, "mean_absolute_difference_in_changes_between_members_as_percent_of_their_mean_size": 79.2}, "rev-vdW-DF2 against r²SCAN+rVV10": {"on_each_member's_sign": {"agree": 4, "disagree": 0}, "on_each_pair's_order": {"agree": 3, "disagree": 0, "too_close_to_tell": 3}, "mean_difference": -0.0025, "mean_absolute_difference_as_percent_of_the_mean_size": 1.2, "mean_absolute_difference_in_changes_between_members_as_percent_of_their_mean_size": 12.5}, "ωB97M-V against r²SCAN+rVV10": {"on_each_member's_sign": {"agree": 3, "disagree": 0}, "on_each_pair's_order": {"agree": 2, "disagree": 0, "too_close_to_tell": 1}, "mean_difference": -0.0833, "mean_absolute_difference_as_percent_of_the_mean_size": 41.0, "mean_absolute_difference_in_changes_between_members_as_percent_of_their_mean_size": 80.0}, "CCSD(T) on a cluster against r²SCAN+rVV10": {"on_each_member's_sign": {"agree": 4, "disagree": 0}, "on_each_pair's_order": {"agree": 3, "disagree": 0, "too_close_to_tell": 3}, "mean_difference": -0.08, "mean_absolute_difference_as_percent_of_the_mean_size": 37.2, "mean_absolute_difference_in_changes_between_members_as_percent_of_their_mean_size": 66.7}, "RPBE against r²SCAN+rVV10": {"on_each_member's_sign": {"agree": 0, "disagree": 4}, "on_each_pair's_order": {"agree": 0, "disagree": 3, "too_close_to_tell": 3}, "mean_difference": 0.375, "mean_absolute_difference_as_percent_of_the_mean_size": 174.4, "mean_absolute_difference_in_changes_between_members_as_percent_of_their_mean_size": 216.7}}}, {"quantity": "the reaction energy, in eV", "methods_and_checks": ["Plane-wave PAW DFT on slabs in the DFT code, with no zero-point terms. A learned potential proposed the structures, r²SCAN+rVV10 converged them, and any other method is a single point on those. This sort of step hasn't been checked against measurements. Where 17 of our saddles' energies from the gas were set against experiments, mostly for small molecules on silicon and metals, r²SCAN+rVV10 was off by 0.38 eV on average (70% of their mean size), and too low in 16. On the same structures the error was 0.30 eV (55%) in rev-vdW-DF2, 0.28 eV (51%) in RPBE. RPBE has no dispersion term, so can put a state that dispersion binds, as it does a large adsorbed molecule, far too high. The methods' agreement is therefore also counted without it. A value “on a cluster” is a hybrid's on the slab, corrected to the named method on a cluster that is cut from it, and so isn't independent of that hybrid's."], "members": [{"member": "(001)-2×1 with rebonded SB steps, at a surface Si atom that is rebonded to a step", "note": "Its own record lists a doubt.", "r²SCAN+rVV10": -0.47, "CCSD(T) on a cluster": -0.54, "HSE06-D3(BJ)": -0.6, "rev-vdW-DF2": -0.5, "RPBE": -0.24, "ωB97M-V on a cluster": -0.47}, {"member": "(001)-2×1 with unrebonded SB steps, at a surface Si atom at a step's edge", "r²SCAN+rVV10": -0.33, "CCSD(T) on a cluster": -0.38, "HSE06-D3(BJ)": -0.5, "rev-vdW-DF2": -0.34, "RPBE": 0.09, "ωB97M-V": -0.32}, {"member": "(001)-2×1, at a surface Si atom", "r²SCAN+rVV10": -0.48, "CCSD(T) on a cluster": -0.49, "HSE06-D3(BJ)": -0.62, "rev-vdW-DF2": -0.51, "RPBE": -0.23, "ωB97M-V": -0.43}, {"member": "(110), at a surface Si atom", "r²SCAN+rVV10": -0.42, "CCSD(T) on a cluster": -0.45, "HSE06-D3(BJ)": -0.56, "rev-vdW-DF2": -0.43, "RPBE": -0.06, "ωB97M-V": -0.39}], "agreement": {"margin": 0.03, "all methods but CCSD(T) on a cluster and RPBE and ωB97M-V on a cluster": {"on_each_member's_sign": {"agree": 4, "disagree": 0}, "on_each_pair's_order": {"agree": 5, "disagree": 0, "too_close_to_tell": 1}}, "all methods": {"on_each_member's_sign": {"agree": 3, "disagree": 1}, "on_each_pair's_order": {"agree": 5, "disagree": 0, "too_close_to_tell": 1}}, "HSE06-D3(BJ) against r²SCAN+rVV10": {"on_each_member's_sign": {"agree": 4, "disagree": 0}, "on_each_pair's_order": {"agree": 5, "disagree": 0, "too_close_to_tell": 1}, "mean_difference": -0.145, "mean_absolute_difference_as_percent_of_the_mean_size": 34.1, "mean_absolute_difference_in_changes_between_members_as_percent_of_their_mean_size": 24.0}, "rev-vdW-DF2 against r²SCAN+rVV10": {"on_each_member's_sign": {"agree": 4, "disagree": 0}, "on_each_pair's_order": {"agree": 5, "disagree": 0, "too_close_to_tell": 1}, "mean_difference": -0.02, "mean_absolute_difference_as_percent_of_the_mean_size": 4.7, "mean_absolute_difference_in_changes_between_members_as_percent_of_their_mean_size": 16.0}, "ωB97M-V against r²SCAN+rVV10": {"on_each_member's_sign": {"agree": 3, "disagree": 0}, "on_each_pair's_order": {"agree": 3, "disagree": 0}, "mean_difference": 0.03, "mean_absolute_difference_as_percent_of_the_mean_size": 7.3, "mean_absolute_difference_in_changes_between_members_as_percent_of_their_mean_size": 26.7}, "CCSD(T) on a cluster against r²SCAN+rVV10": {"on_each_member's_sign": {"agree": 4, "disagree": 0}, "on_each_pair's_order": {"agree": 5, "disagree": 0, "too_close_to_tell": 1}, "mean_difference": -0.04, "mean_absolute_difference_as_percent_of_the_mean_size": 9.4, "mean_absolute_difference_in_changes_between_members_as_percent_of_their_mean_size": 40.0}, "RPBE against r²SCAN+rVV10": {"on_each_member's_sign": {"agree": 3, "disagree": 1}, "on_each_pair's_order": {"agree": 5, "disagree": 0, "too_close_to_tell": 1}, "mean_difference": 0.315, "mean_absolute_difference_as_percent_of_the_mean_size": 74.1, "mean_absolute_difference_in_changes_between_members_as_percent_of_their_mean_size": 136.0}}}]}